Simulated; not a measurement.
{"formula": "AgCuF6", "space_group": "P312", "property": "band gap", "method": {"name": "HSE06, without phonons or spin–orbit coupling", "program": "dft", "known_error": "In our tests on 44 magnetic insulators of 3d metals, HSE06 missed the measured gap, mostly an edge of absorption, by 0.7 eV on average, and was usually too wide."}, "notes": ["The least direct gap is taken within one spin.", "HSE06's band edges were sought on its k-mesh, at points where the ground state's bands lie at or near their edges, and where its own levels pointed to a narrower gap. So a place that symmetry doesn't fix is usually taken from those bands, and is only rough.", "Coordinates of k are in the reciprocal axes of the conventional cell.", "The remaining notes are on the crystal's structure and ground state.", "r²SCAN can choose the wrong magnetic order, or give one to a crystal that really has none."], "caution": "The crystal's structure or ground state is in some doubt; see the notes after the results.", "structure": {"cell": {"a": 4.852, "c": 4.649}, "sites": [["Ag", "1a", 0, 0, 0], ["Cu", "1d", "1/3", "2/3", 0.5], ["F", "6l", 0.019, 0.3515, 0.2635]], "relaxed_in": "r²SCAN", "starting_structure": "a calculated one from the Alexandria database"}, "values": {"band_gap_eV": 2.26, "gap_type": "between opposite spins", "valence_top_at": "near k = (0.34, 0.33, 0.14)", "conduction_bottom_at": "near k = (0.66, −0.33, 0.35)", "least_direct_gap_eV": 2.94, "least_direct_gap_at": "near k = (0.34, 0.33, 0.21)"}, "ground_state": {"method": "r²SCAN", "program": "dft", "energy_above_hull_meV_per_atom": 12, "band_gap_eV": 0.75, "magnetic_order": "ferrimagnetic"}, "notes_on_the_results": {"notes": ["The valence top is in the spin of the positive moments, and the conduction bottom in the other.", "The remaining notes are on the crystal's structure and ground state.", "Another structure of this formula, one from Alexandria in space group R-3, lies 11 meV per atom below the crystal."]}, "run_times": {"this_property": ["HSE06 single point with band energies (8 atoms, 81 k-points, bands at 9 k-points, spin-polarised): 31 s on 16 vCPUs (AMD EPYC)."]}}